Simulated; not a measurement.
{"formula": "Ba4GeAs4", "space_group": "P-43n", "property": "electric field gradients and quadrupole couplings", "method": {"name": "r²SCAN+rVV10", "program": "dft", "known_error": "In our tests on 74 crystals, 83 quadrupole couplings of various elements lay typically 10% from the measured ones, and within 25% four times in five, though small ones can be far off."}, "notes": ["The gradients are for atoms at rest. Vzz is the tensor's principal value of largest size. A coupling is the size of eQVzz/h, for the isotope's tabulated quadrupole moment Q (Stone, IAEA, INDC(NDS)-0833, 2021). A site's number counts its element's sites in the structure's order.", "The remaining notes are on the crystal's structure and ground state.", "The gap in r²SCAN+rVV10 is typically 20 to 30% too narrow, by our tests."], "values": {"sites": {"Ba1": {"Vzz_1e21_V_per_m2": -2.93, "asymmetry": 0.0, "isotope": "137Ba", "quadrupole_coupling_size_MHz": 16.7, "highest_NQR_line_MHz": 8.37}, "Ba2": {"Vzz_1e21_V_per_m2": 1.93, "asymmetry": 0.48, "isotope": "137Ba", "quadrupole_coupling_size_MHz": 11.0, "highest_NQR_line_MHz": 5.72}, "Ge1": {"Vzz_1e21_V_per_m2": 0.0}, "Ge2": {"Vzz_1e21_V_per_m2": 0.135, "asymmetry": 0.0, "isotope": "73Ge", "quadrupole_coupling_size_MHz": 0.638, "highest_NQR_line_MHz": 0.106}, "As1": {"Vzz_1e21_V_per_m2": 22.8, "asymmetry": 0.0, "Vzz_axis": "along ⟨111⟩ (towards a neighbouring Ge)", "isotope": "75As", "quadrupole_coupling_size_MHz": 171, "highest_NQR_line_MHz": 85.6}, "As2": {"Vzz_1e21_V_per_m2": 23.6, "asymmetry": 0.03, "Vzz_axis": "towards a neighbouring Ge", "isotope": "75As", "quadrupole_coupling_size_MHz": 178, "highest_NQR_line_MHz": 88.8}}}, "structure": {"cell": {"a": 13.398}, "sites": [["Ba", "8e", 0.1437, 0.1437, 0.1437], ["Ba", "24i", 0.0969, 0.3563, 0.8685], ["Ge", "2a", 0, 0, 0], ["Ge", "6c", 0.25, 0.5, 0], ["As", "8e", 0.3936, 0.3936, 0.3936], ["As", "24i", 0.1053, 0.3507, 0.6145]], "relaxed_in": "r²SCAN+rVV10", "starting_structure": "a measured one from the Crystallography Open Database"}, "ground_state": {"method": "r²SCAN+rVV10", "program": "dft", "energy_above_hull_meV_per_atom": 0, "magnetic_order": "none"}, "notes_on_the_results": {"notes": ["By Löwdin's projections, As1's p orbital along the axis of Vzz holds 1.04 electrons, and the two across it 1.44 each on average; As2's p orbital along the axis of Vzz holds 1.03 electrons, and the two across it 1.44 each on average. These counts move charge from anions to cations, so they compare only between sites with like neighbours, and to about 0.03 electron. In our tests such counts followed large changes of a gradient, but not always those of about 10%."]}, "run_times": {"this_property": ["r²SCAN+rVV10 single point with electric field gradients (72 atoms, 3×3×3 k-mesh): 1.8 min on 16 vCPUs (AMD EPYC).", "r²SCAN+rVV10 single point (72 atoms, 3×3×3 k-mesh): 2.5 min on 16 vCPUs (AMD EPYC).", "Together these used 69 vCPU-minutes."]}}